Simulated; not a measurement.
{"formula": "Fe3N2", "space_group": "Pbcm", "property": "Bader charges", "method": {"name": "r²SCAN, with Bader's analysis of the density", "program": "our DFT code", "known_error": "In our tests on over 100 crystals, our DFT code's and VASP's mean charges of an element differed by 0.01 e in the median, and by about 0.3 e at most, in perchlorates, where our DFT code's match a calculation with all the electrons."}, "notes": ["Sites are numbered by element in the order of the structure's list, and are given only where an element's atoms differ by 0.05 e or more.", "A Bader charge is not an oxidation state: in a salt it's usually smaller, and in an alloy it also counts how the atoms share the space.", "Our own script averages the atoms' charges, and gives any maximum of the density on a bond between two like atoms of a non-metal or metalloid to those atoms.", "Electrons between the atoms, as in an electride, count as an atom's unless the density has a maximum there.", "The remaining notes are on the crystal's structure and ground state.", "r²SCAN can give a metal moments that are too large, or that the real one lacks, and can choose the wrong order."], "structure": {"cell": {"a": 3.086, "b": 5.709, "c": 12.033}, "sites": [["Fe", "4d", 0.2466, 0.0789, 0.25], ["Fe", "8e", 0.2198, 0.1035, 0.5809], ["N", "4c", 0.745, 0.25, 0], ["N", "4d", 0.2666, 0.4069, 0.25]], "relaxed_in": "r²SCAN", "starting_structure": "a calculated one from the Open Quantum Materials Database"}, "values": {"mean_charges_e": {"Fe": 1.01, "N": -1.52}, "charges_of_unlike_sites_e": {"Fe1": 0.91, "Fe2": 1.07}, "mean_basin_volumes_Å3": {"Fe": 10.3, "N": 11.0}}, "ground_state": {"method": "r²SCAN", "program": "our DFT code", "energy_above_hull_meV_per_atom": 155, "magnetic_order": "antiferromagnetic"}, "notes_on_the_results": {"notes": ["The remaining notes are on the crystal's structure and ground state.", "The crystal's relaxation began in space group Pnma with 20 atoms in the primitive cell, and didn't keep that symmetry."]}, "run_times": {"this_property": ["Our DFT code, r²SCAN single point with Bader charges (40 atoms, 192 k-points, spin-polarised): 3.2 min on 16 vCPUs (AMD EPYC)."]}}